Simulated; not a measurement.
{"formula": "RbMnICl2", "space_group": "P2_1/m", "property": "relaxed structure and formation energy", "method": {"name": "r²SCAN+U+rVV10 (U = 1.7 eV on Mn)", "program": "our DFT code", "known_error": "On oxides and halides with a U in our tests, it missed measured formation enthalpies by 0.03 eV per atom and volumes by 2% on average. Its competing phases and elements may have used any of our builds. Put on one zero, their energies agreed within 0.13 meV per atom in nine of ten, but about one magnetic run in fifty ended in another state."}, "notes": ["A learned potential took the relaxation's first steps, and DFT finished it. No distortion of lower symmetry was looked for, except any that an order of spins or orbitals brings, so the crystal may be unstable against one.", "The values with spin–orbit coupling rest on a further run, with no atom moved and the spins started along c. All the others leave it out.", "The hull is built from a list of measured and predicted phases of these elements, in the same method. Most of those were relaxed by a learned potential and then loosely by DFT, which in a few left the potential's cell as it was.", "The energies of the metals with a U, and of O₂, F₂ and Cl₂, each have a shift that is fitted to measured formation enthalpies.", "A label such as Cl1 counts that element's sites, in the structure's order.", "The formation energy is relative to bcc Rb, Mn's fitted energy, solid I₂ and Cl₂'s fitted energy.", "Our list of phases has no other structure of this formula, so none was compared.", "Its gap is called direct or indirect in the zone of the magnetic cell, which is twice as large as the crystal's primitive cell and folds its bands.", "In our tests on five chlorides and bromides, the gap in r²SCAN with a U was up to 1.5 eV too narrow.", "With spin–orbit coupling a gap in r²SCAN+U+rVV10 is usually too narrow, so it needn't be nearer the real one than the gap without.", "r²SCAN+U+rVV10 can choose the wrong magnetic order, or give one to a crystal that really has none."], "caution": "Some of these results are doubtful; see the notes after them.", "values": {"formation_energy_eV_per_atom": -1.623, "energy_above_hull_meV_per_atom": 64, "band_gap_eV": 4.46, "gap_is_direct": false, "least_direct_gap_eV": 4.47, "density_g_per_cm3": 3.32, "volume_Å3_per_atom": 33.85, "magnetic_order": "antiferromagnetic", "kind_of_order_is_decided_in_this_method": true, "net_moment_μB_per_formula_unit": 0.0, "formation_energy_with_spin_orbit_eV_per_atom": -1.617, "band_gap_with_spin_orbit_eV": 4.25, "dimensions_of_bonding": 3, "is_polar": false, "nearest_neighbours_Å": {"Mn–Cl": 2.32, "Mn–I": 2.72, "Rb–Cl": 3.21}, "neighbours": {"Rb": "3 Cl (2 at 3.21 and 1 at 3.38 Å) and 4 I (2 at 3.67, 1 at 3.71 and 1 at 3.76 Å)", "Mn": "4 Cl (1 at 2.32, 1 at 2.45 and 2 at 2.69 Å) and 1 I at 2.72 Å [MnCl₄I trigonal bipyramid]", "I": "1 Mn at 2.72 Å and 4 Rb (2 at 3.67, 1 at 3.71 and 1 at 3.76 Å)", "Cl1": "3 Mn (1 at 2.45 and 2 at 2.69 Å) and 1 Rb at 3.38 Å", "Cl2": "1 Mn at 2.32 Å and 2 Rb at 3.21 Å"}, "shortest_distances_of_other_pairs_Å": {"Mn–Mn": 3.91}, "lowest_mixture_of_other_formulas": [{"formula": "RbMnCl3", "space_group": "P6_3/mmc", "share_of_atoms": 0.667, "formation_energy_eV_per_atom": -1.933, "structure_is_from": "the Materials Project"}, {"formula": "Rb2MnI4", "space_group": "P2_1", "share_of_atoms": 0.233, "formation_energy_eV_per_atom": -1.347, "structure_is_by_analogy": true}, {"formula": "MnI2", "space_group": "P-3m1", "share_of_atoms": 0.1, "formation_energy_eV_per_atom": -0.848, "structure_is_from": "the Materials Project"}], "energy_above_that_mixture_meV_per_atom": 64}, "structure": {"cell": {"a": 8.569, "b": 5.311, "c": 7.451, "beta": 93.36}, "sites": [["Rb", "2e", 0.1645, 0.25, 0.2742], ["Mn", "2e", 0.4489, 0.25, 0.813], ["I", "2e", 0.131, 0.25, 0.7684], ["Cl", "2e", 0.5321, 0.25, 0.1337], ["Cl", "2e", 0.6443, 0.25, 0.6094]], "relaxed_in": "r²SCAN+U+rVV10 (U = 1.7 eV on Mn)", "before_relaxation": {"source": "a calculated one from the Alexandria database", "space_group": "P2_1/m", "cell": {"a": 8.347, "b": 5.506, "c": 9.025, "beta": 104.16}, "sites": [["Rb", "2e", 0.226, 0.25, 0.3536], ["Mn", "2e", 0.4212, 0.25, 0.849], ["I", "2e", 0.0928, 0.25, 0.7407], ["Cl", "2e", 0.5383, 0.25, 0.1185], ["Cl", "2e", 0.565, 0.25, 0.6587]]}}, "repeats": [{"of": "relaxation and ground state", "report": ["VASP relaxed RbMnICl₂ again in r²SCAN+U+rVV10, from our DFT code's structure but with its own starting spins, with VASP's own PAW files. Our DFT code's values are in brackets.", "It has space group P2_1/m, with a = 8.594 Å (8.569 Å), b = 5.303 Å (5.311 Å), c = 7.466 Å (7.451 Å), β = 93.47° (93.36°), and no atom shifted by more than 0.009 Å within the cell.", "Formation energy: −1.611 eV per atom (−1.623).", "Volume: 33.96 Å³ per atom (33.85).", "Gap: 4.40 eV (4.46).", "Net moment: 0.00 μB per formula unit (0.00).", "Largest site moment: 4.34 μB (4.32).", "VASP's U acts within its atomic spheres, on other orbitals than our DFT code's, so the codes differ more than they would without a U. VASP's fitted energies for Mn and Cl were matched to our DFT code's results, so the formation energies agree partly by construction.", "Magnetism: antiferromagnetic, with no net moment. Spins are opposed in half of the Mn–Mn pairs at 3.90 Å and in all at 5.30 Å. The spins form alternating (011) layers, 4.3 Å apart. The pairs that Cl bridges at over 140° are Mn–Cl–Mn at 5.30 Å (162°), all opposed. The moments within atomic spheres, whose radii are about 0.4 of each atom's shortest bond and so grow with it, are Mn ±4.34, Cl2 ±0.03 μB.", "This is the lowest state found from 12 collinear starts. On the structure relaxed from parallel spins, rougher runs with fewer k-points give the states these energies in meV per Mn, by the share of Mn–Mn pairs that are opposed: this order (half at 3.90 Å, all at 5.30 Å, half at 5.50 Å, all at 7.47 Å and none at 8.59 Å), −12.8; half at 3.90 Å, all at 5.30 Å, half at 5.50 Å, none at 7.47 Å and none at 8.59 Å, −12.7; half at 3.90 Å, all at 5.30 Å, half at 5.50 Å, all at 7.47 Å and all at 8.59 Å, −12.6; half at 3.90 Å, all at 5.30 Å, half at 5.50 Å, none at 7.47 Å and all at 8.59 Å, −12.2; parallel, 0. With the full k-points, and relaxed only where that promised a gain, this state lies 12.8 meV per Mn below parallel spins. Relaxing this order promised next to no gain, so its structure is the one to which the parallel start relaxed. The list leaves out further states, from −0.9 up."], "run_times": {"this_calculation": ["The learned potential PET-OMat, finite-difference Hessian to precondition DFT's relaxation (10 atoms): 7 s on 4 vCPUs (Intel Xeon)."]}}], "notes_on_the_results": {"notes": ["The crystal's relaxation moved far from the starting structure.", "Through its 1 I and 4 Cl, Mn shares edges with 2 Mn, and corners with 2 Mn (Mn–Cl–Mn 162°). That count leaves out Rb.", "Occupations of the d shells' natural orbitals, out of 1 for each spin, with U = 1.7 eV on Mn: Mn, majority 1.00 × 4, 0.99 and minority 0.09, 0.07, 0.06, 0.03, 0.02."]}, "run_times": {"relaxation_and_ground_state": ["The learned potential PET-OMat, first guess at the structure, which DFT may not use (10 atoms): 16 s on 4 vCPUs (Intel Xeon).", "Our DFT code, r²SCAN+U+rVV10 single point, 7 runs (10 atoms, spin-polarised): from 14 s to 31 s (both of those: 32 k-points, light settings) on 4 vCPUs (Intel Xeon), summing to 2.2 min.", "Our DFT code, r²SCAN+U+rVV10 single point, 21 runs (spin-polarised): from 5 s (20 atoms, 18 k-points, light settings) to 47 s (20 atoms, 4×4×4 k-mesh) on 16 vCPUs, summing to 5.4 min.", "Our DFT code, r²SCAN+U+rVV10 relaxation, 2 runs (10 atoms, 32 k-points, spin-polarised): 8 s (2 steps) and 44 s (13 steps) on 16 vCPUs (Intel Xeon).", "Our DFT code, r²SCAN+U+rVV10 single point with band energies, 3 runs (20 atoms, spin-polarised): from 11 s (12 k-points, bands at 13 k-points) to 1.7 min (4×4×4 k-mesh, bands at 70 k-points) on 16 vCPUs, summing to 3.3 min.", "Our DFT code, r²SCAN+U+rVV10+SOC single point with band energies, 2 runs (20 atoms, 12 k-points): 32 s (with a search for the band edges over many further k-points) and 80 s (bands at 13 k-points) on 16 vCPUs.", "Together these used 3.2 vCPU-hours."]}}